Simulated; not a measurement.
{"fragment": "SiHBr", "formula": "SiHBr", "face": "ZrSi₂(021)", "about": "Part of a network of reactions for the thermal atomic layer deposition of ZrSi2 on itself. The slab was cut from the crystal at rev-vdW-DF2's lattice (a = 3.698, b = 14.789, c = 3.674 Å), and is 8.9 Å thick, with its lowest 56% of atoms held and Si outermost. In rev-vdW-DF2 it had the lowest surface energy, by only 2.8%, of 36 endings of 9 low-index faces that aren't polar, each in its smallest cell, at chemical potentials midway between those of the film's equilibria with its two neighbouring solids. In rev-vdW-DF2's tests of this slab with Cl, CO and an adatom, a finer k-mesh than the energies' moved an energy of adsorption by up to 0.02 eV (1.3%), a wider cell (where the site was the same) by 0.03 eV (2.3%), and more held layers by 0.10 eV (7.1%), where the percentages are of those energies' mean size. By rev-vdW-DF2's static energies this ending would take up more Si even at the film's Si-poor limit, so a lone fragment here binds to a face that would probably be partly covered.", "method": "Plane-wave PAW DFT. rev-vdW-DF2 made the structures and vibrations, from starts that learned potentials proposed, and r²SCAN+rVV10, optB88-vdW and RPBE are single points on those structures. optB88-vdW is close kin to rev-vdW-DF2, so their agreement shows little, and RPBE has no dispersion, so it binds large fragments too weakly. A star marks what is adsorbed. Each fragment is alone in its cell on a clean face, where a film that grows is crowded and rough. Energies are electronic, with no zero-point energy unless they say so. The slab is Zr18Si36, with its lowest 30 atoms held, in a cell of 0.92 nm² by 25 Å, with a dipole correction. Its k-mesh is 2×2 shifted for structures and 3×3 for energies, which are extrapolated from a Gaussian smearing of 0.2 eV. Each energy had a search for lower electronic states. rev-vdW-DF2's also tested for a magnet, and the other methods have spin only where it found one. Free molecules and solids were relaxed in rev-vdW-DF2 too, in cells and meshes of their own, and each method has one cutoff for them and the slab. Atoms count as bonded within 1.22 times the sum of their covalent radii plus 0.1 Å, and hollows of different stacking aren't told apart. Wavenumbers are with the slab held still, so by the reduced mass the stretch of a bond to one of its atoms is too low, by up to about half where that atom is much the lighter.", "search": "The learned potential PET-MAD relaxed 40 starts, which were made by docking it at random sites. It then tried 16 changes to the lowest. Another learned potential relaxed 96 more starts. DFT relaxed 5 of the proposed structures.", "known_errors": ["Against 9 binding energies of H, O and small molecules on Ru, Rh and Ir, derived from measurements, the mean absolute error was 0.33 eV (29% of the mean size) in rev-vdW-DF2, 0.49 (43%) in r²SCAN+rVV10, 0.33 (29%) in optB88-vdW and 0.29 (25%) in RPBE. In rev-vdW-DF2, all of them were too strong. RPBE's error is mostly that of NH₃ and two alkanes, which it binds too weakly or not at all. In rev-vdW-DF2, 7 differences between them of over 0.2 eV (0.61 on average) were 25% off, and 100% had the right sign. So rev-vdW-DF2 missed our pass mark (0.2 eV and 25%, with differences under 50% off and 85% right in sign). Trends between faces are barely tested. No measured case had a halogen, a precursor or a large ligand, or was on Mo or a compound.", "A random 75 early fragments were searched again, about three times as hard and from another seed. In rev-vdW-DF2 that found a state over 0.1 eV lower (3% of a mean formation energy) in 6 of them, by at most 0.8 eV. The larger ones among them had had about 50 to 65 starts on PET-MAD, where later ones have 112."], "first_starts_that_became_something_else_on_PET-MAD": {"SiH* + Br*": 13}, "formation_energy_eV": {"reaction": "SiH4(g) + HBr(g) → SiHBr* + 2 H2(g)", "rev-vdW-DF2": -1.7, "r²SCAN+rVV10": -1.82, "optB88-vdW": -1.66, "RPBE": -1.15, "range": "0.67 eV, 42% of their mean size (0.16 eV without RPBE)", "signs": "agree"}, "in_rev-vdW-DF2": {"bonded": "Si to 2 Si and 1 Zr", "bonds_to_the_slab_Å": {"Si1–Si(s)": [2.41, 2.41], "Si1–Zr(s)": [3.3]}, "own_bonds_Å": {"Si1–H2": 1.5, "Si1–Br3": 2.29}, "bader_charge_e": -0.13, "bader_charges_e": {"Si1": 1.14, "H2": -0.62, "Br3": -0.65}, "work_function_eV": {"clean": 4.95, "with_it": 4.99}, "d_band_centre_of_the_bonded_atoms_when_clean_eV": 1.29, "largest_move_of_a_slab_atom_Å": 0.11, "wavenumbers_cm-1": "31 42 74 238 242 367 549 675 2092", "poses_and_their_eV_above_it_on_the_structures_mesh": [["Si to 2 Si and 2 Zr; H to 1 Zr", -0.04], ["Si to 2 Si and 1 Zr", 0.0], ["Si to 2 Si and 2 Zr; Br to 1 Zr", 0.07], ["Si to 2 Si and 1 Zr", 0.11], ["Si to 1 Si and 1 Zr; Br to 1 Zr", 0.38]], "structure_Å": "Si1 0.00 0.00 1.16; H2 -0.97 0.65 2.10; Br3 1.48 -0.99 2.60; Zr(s) 1.79 -1.20 -1.33; Si(s) -0.89 -1.54 -0.45; Si(s) 1.09 1.41 -0.45"}, "run_times": ["a search for a fragment's poses with the learned potential PET-MAD (57 atoms): 104 s on 16 vCPUs (AMD EPYC).", "relaxations with a learned potential, and not DFT (57 atoms): 10 s on one shared H100.", "rev-vdW-DF2 relaxation of a slab, 6 runs (54 to 57 atoms): 18 to 86 s each on 16 vCPUs (AMD EPYC, Intel Xeon).", "rev-vdW-DF2 single point on a slab, with a search for lower electronic states, 4 runs (54 to 57 atoms): 11 to 204 s each on 16 vCPUs (AMD EPYC).", "r²SCAN+rVV10 single point on a slab, with a search for lower electronic states, 2 runs (54 to 57 atoms): 105 to 109 s each on 16 vCPUs (AMD EPYC, Intel Xeon).", "optB88-vdW single point on a slab, with a search for lower electronic states, 2 runs (54 to 57 atoms): 37 to 50 s each on 16 vCPUs (AMD EPYC, Intel Xeon).", "RPBE single point on a slab, with a search for lower electronic states, 2 runs (54 to 57 atoms): 16 to 22 s each on 16 vCPUs (AMD EPYC, Intel Xeon).", "rev-vdW-DF2 force constants of an adsorbate by finite differences in the DFT code (57 atoms): 126 s on 16 vCPUs (AMD EPYC)."]}